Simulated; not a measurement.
{"property": "capture of carriers at a defect's level", "host": "monoclinic HfO₂", "formula": "HfO2", "space_group": "P2_1/c", "defect": "Sr on a site of Hf", "symbol": "Sr_Hf", "level": "(-1/-2)", "series": ["Capture at the levels of Sr_Hf in monoclinic HfO₂", "Capture at the (-1/-2) level of Sr_Hf in monoclinic HfO₂, alone and with a neighbouring defect", "Capture at the (-1/-2) level of defects on a site of Hf in monoclinic HfO₂", "Capture at the (-1/-2) level of Sr on a cation's site, in several hosts"], "method": "Every value is calculated by DFT, and not measured, in our plane-wave PAW DFT code. Each is under its method's name: the screened hybrid HSE06; DD-r²SCAN, which is r²SCAN with a share of 1/ε∞ = 0.22 of unscreened exact exchange; the middle-range hybrid HISS; or plain r²SCAN, whose gap is too narrow. The cell has 144 sites, on r²SCAN's lattice, with one mean-value k-point and smooth cutoffs centred on 510 eV (HSE06 and HISS) and 540 eV (DD-r²SCAN and r²SCAN). Each charge's start came from a search of many sites, shapes and spins in r²SCAN and HSE06, on an earlier build. HSE06 relaxed those starts. To find two states that a downhill path joins, one charge's structure is then given the other charge and relaxed. Each method relaxed both states at those spins, and followed each along the line through the minima, with closed shells kept unpolarised. Lower electronic states were searched for at both minima's structures, and not at the other points. The points take a looser SCF tolerance than the default, which moved a test's energy by under 0.2 meV. Where the carrier leaves its orbital on the defect, the difference of the two curves is extended as a straight line. Levels have Kumagai and Oba's correction (Phys. Rev. B 89, 195205), and count from that method's own band edges. The ions beyond the cell are added, as a second vibration that a point charge displaces, to the relaxation energies, Huang–Rhys factors, light, barriers and cross-sections. Cross-sections follow Alkauskas, Yan and Van de Walle (Phys. Rev. B 90, 075202), on each method's anharmonic curves. All take HSE06's electron–phonon coupling with the bands within 26 meV of the edge, uncorrected for the cell's charge, and a point charge's Sommerfeld factor at HSE06's harmonic mean mass. That analysis is by our own code. There is no spin–orbit coupling, dispersion term, vibrational entropy or narrowing of the gap by vibrations.", "lab_check": {"result": "This kind missed most of the marks that were set before it was compared with measurements. Only its levels passed. The figures are HSE06's, mostly for Si, Ge and GaN, and no gate oxide or silicon nitride was checked.", "levels": "Passed in HSE06 and DD-r²SCAN, and missed in the other two. 55 of 57 were found, and missed by 0.13 eV on average (10% of the gap), and by up to 0.67. DD-r²SCAN's missed by 0.13, HISS's by 0.18 and r²SCAN's by 0.28. Differences within a host missed by 0.14 eV, which is 90% of their mean size, though those over 0.2 eV had the right sign in 93% of pairs. The only three in oxides (Ga₂O₃ and ZnO) were all about 0.4 eV too shallow (34 to 71% of their depth). HSE06's gaps of GaN and AlN are 8% too narrow, and the other hybrids' 5 to 16% too wide. Oxides' gaps may be further off.", "relaxation_energies": "Missed. 20 were too large by 0.17 eV on average (53% of the measured mean), as an offset and not a factor, and the other hybrids' were larger still. In GaN about 0.07 eV of that comes from how the measured ones are defined. Changes within a host were good to 28%, and those over 0.1 eV had the right sign in 96% of pairs. Ten phonon energies were 37% too low, largely as they leave out the ions beyond the cell.", "light": "Missed. All 16 energies were too low, by 0.45 eV on average (17%; DD-r²SCAN's missed by 12% and HISS's by 11%) and by up to 1.3 in ZnO, though changes over 0.2 eV within a host all had the right sign. Ten widths in GaN were within 11% on average, but their order was unreliable.", "cross_sections": "Missed badly. 30 of 44 got a value. The 16 that release under three times their relaxation energy were off by a median factor of 10, and by up to 10⁵. The other 14 were off by a median factor of about 6,000, and by up to 10¹⁰ or more, nearly all too low, as were all 7 at attractive centres.", "barriers": "Missed. The cross-sections' own had a value for only 11, which missed by 0.02 eV on average, or as much as their size. Of the 16 classical barriers on the curves, 8 were under 0.1 eV, and the rest were 0.12 to 2.3 eV. So a high barrier or a small cross-section here doesn't show that the real capture is slow."}, "known_error": "A random sample, of 69 levels of 25 defects, was repeated in HSE06 in a cell about twice as large, at one k-point. In gaps over 2 eV the levels moved by 0.3% of the gap on average, the relaxation energies by 1.5% of their mean and the barriers by 5% of theirs. In narrower gaps those were 1.3%, 7% and 27%, the last mostly in a few cases. Cross-sections typically moved under twofold, but at worst by over 10⁵ (in Ge). By the later, fuller set of those repeats, about one in nine distances between the minima, and one in seven Huang–Rhys factors, moved by 10% or more. Searching 26 crossings in all coordinates changed their barriers by about 20% of their mean, and lowered 5 by over 0.1 eV. In a small cell, VASP's HSE06 repeated 172 sums of the two relaxation energies to 0.3% of their mean in the wider gaps, and to 0.5% in the narrower. In one more it ended in another electronic state, and was 55% higher. A barrier that rests on an extended curve is rough. Searching 61 defects again, with three times the random moves, found a lower state at 7 of their 183 stable charges (4%).", "definitions": "Q is the mass-weighted distance along the straight line from the higher charge's minimum (x = 0) to the lower's (x = 1). A charge's relaxation energy is its energy at the other's structure above its own minimum. Its phonon energy is from the cell's curvature along Q about that minimum, and its Huang–Rhys factor counts the phonons in its relaxation. A barrier on the curves is the least classical energy at which the two states meet, with the carrier at its band's edge. Tunnelling or a crossing off the line can make a real activation energy far lower, and a repulsive centre's field adds to it. Marcus's is (released − λ)²/4λ, for the mean relaxation energy λ, where the two are within twofold. A capture is inverted if it releases more than the final charge's relaxation energy. Light's energies are vertical ones, between the level and that band's edge. They're given where they lie in the gap and both charges keep the carrier on the defect, and don't show that it glows. A width is at half height, for a Gaussian. It takes one vibration along the line for all those in the cell, and so is narrower than they would give wherever soft and stiff ones both take part. A cross-section is for direct capture by many phonons alone, into one final structure, and is the coefficient over √(3kT/m), with the density-of-states mass. It leaves out capture through excited or hydrogen-like states, other vibrations, Auger capture and light, so a real one can be far larger. The carrier is taken to be in its band, though many oxides trap holes by themselves. A host's atom between the sites, with an empty site beside it, has sometimes just swung aside by about 1 Å, with its bonds whole. A small v is a vacancy.", "notes_with_values_in_HSE06_unless_they_name_another_method": ["In this host HSE06 traps a hole with no defect, about 0.11 eV from its band's edge. So a defect binds one only by as much as its level is deeper than that.", "Some of these results are doubtful; see the notes after them."], "band_gap_eV": {"HSE06": 5.72, "DD-r²SCAN": 6.58, "HISS": 6.58, "r²SCAN": 4.59}, "level_above_valence_band_eV": {"HSE06": 1.11, "DD-r²SCAN": 1.56, "HISS": 1.57, "r²SCAN": 0.45}, "distance_between_the_minima_u½Å": {"HSE06": 3.63, "DD-r²SCAN": 3.6, "HISS": 3.54, "r²SCAN": 3.45}, "longest_move_of_an_atom_Å": {"HSE06": 0.26, "DD-r²SCAN": 0.26, "HISS": 0.26, "r²SCAN": 0.24}, "part_of_each_relaxation_energy_from_ions_beyond_the_cell_eV": 0.28, "states": [{"charge": -1, "net_spin_μB": 1, "structure_in_HSE06": "One Sr lies on a 7-fold site of Hf, with 7 O at 2.27 to 2.48 Å.", "relaxation_is_a_rough_one_from_an_extended_curve_in": "HSE06, DD-r²SCAN and r²SCAN", "relaxation_energy_eV": {"HSE06": 1.27, "DD-r²SCAN": 1.37, "HISS": 1.44, "r²SCAN": 0.92}, "phonon_energy_meV": {"HSE06": 28, "DD-r²SCAN": 29, "HISS": 30, "r²SCAN": 24}, "Huang_Rhys_factor": {"HSE06": 39.0, "DD-r²SCAN": 42.0, "HISS": 42.0, "r²SCAN": 30.0}}, {"charge": -2, "net_spin_μB": 0, "structure_in_HSE06": "One Sr lies on a 7-fold site of Hf, with 7 O at 2.27 to 2.45 Å.", "relaxation_energy_eV": {"HSE06": 1.65, "DD-r²SCAN": 1.69, "HISS": 1.76, "r²SCAN": 1.4}, "phonon_energy_meV": {"HSE06": 29, "DD-r²SCAN": 29, "HISS": 30, "r²SCAN": 27}, "Huang_Rhys_factor": {"HSE06": 51.0, "DD-r²SCAN": 52.0, "HISS": 52.0, "r²SCAN": 44.0}}], "electron_capture": {"reaction": "Sr_Hf(-1) + e⁻ → Sr_Hf(-2)", "centre": "repulsive", "energy_released_eV": {"HSE06": 4.61, "DD-r²SCAN": 5.02, "HISS": 5.0, "r²SCAN": 4.14}, "Marcus's_barrier_eV": {"HSE06": 1.71, "DD-r²SCAN": 1.98, "HISS": 1.81, "r²SCAN": 1.9}, "emitted_light_eV": {"HSE06": 2.96, "DD-r²SCAN": 3.33, "HISS": 3.24, "r²SCAN": 2.74}, "its_width_at_0_K_eV": {"HSE06": 0.62, "DD-r²SCAN": 0.63, "HISS": 0.65, "r²SCAN": 0.59}, "absorbed_light_that_frees_the_carrier_eV": {"HISS": 6.44}, "direct_multiphonon_cross_section_at_300_K_cm²": {"HSE06": "under 1e-24", "DD-r²SCAN": "under 1e-24", "HISS": "under 1e-24", "r²SCAN": "under 1e-24"}, "in_HSE06": {"coupling_eV_per_u½Å": 0.022, "coupling_taken_at": "Sr_Hf(-1)", "Sommerfeld_factor_at_300_K": 0.009}}, "hole_capture": {"reaction": "Sr_Hf(-2) + h⁺ → Sr_Hf(-1)", "centre": "attractive", "energy_released_eV": {"HSE06": 1.11, "DD-r²SCAN": 1.56, "HISS": 1.57, "r²SCAN": 0.45}, "barrier_rests_on_an_extended_curve_in": "HSE06, DD-r²SCAN, HISS and r²SCAN", "barrier_on_the_curves_eV": {"HSE06": 0.01, "DD-r²SCAN": 0.01, "HISS": 0.0, "r²SCAN": 0.07}, "Marcus's_barrier_eV": {"HSE06": 0.02, "DD-r²SCAN": 0.0, "HISS": 0.0, "r²SCAN": 0.11}, "emitted_light_eV": {"HISS": 0.13}, "absorbed_light_that_frees_the_carrier_eV": {"HSE06": 2.76, "DD-r²SCAN": 3.25, "HISS": 3.34, "r²SCAN": 1.85}, "doubts_on_the_cross_section": "A value over 1.4e-14 cm² passes what s-wave scattering allows at 300 K, so it only shows that the capture is very fast.", "direct_multiphonon_cross_section_at_300_K_cm²": {"HSE06": 5.5e-14, "DD-r²SCAN": 5.6e-14, "HISS": 6.1e-14, "r²SCAN": 5.6e-15}, "its_range_among_the_hybrids_in_decades": 0.0, "in_HSE06": {"coupling_eV_per_u½Å": 0.0069, "coupling_taken_at": "Sr_Hf(-1)", "Sommerfeld_factor_at_300_K": 30.0, "coefficient_at_300_K_cm³_per_s": 3.6e-07, "cross_section_cm²": {"150 K": 1.2e-13, "450 K": 3.2e-14}, "its_activation_energy_near_300_K_eV": -0.03}}, "agreement_between_methods": {"the_level_lies": {"in the gap's lower half": "HSE06, DD-r²SCAN, HISS and r²SCAN"}, "the_lower_barrier_on_the_curves_is": {"the hole's": "HSE06, DD-r²SCAN, HISS and r²SCAN"}, "the_electron's_capture_is": {"inverted": "HSE06, DD-r²SCAN, HISS and r²SCAN"}, "the_hole's_capture_is": {"not inverted": "HSE06 and r²SCAN", "inverted": "DD-r²SCAN and HISS"}, "range_of_λ_among_the_hybrids_as_percent_of_its_mean": 9}, "atoms_in_HSE06": {"orbital_that_takes_the_carrier": "By Löwdin's projections at x = 0.5 and one k-point, which can make like atoms differ, it has 48% on O3 (mostly p) and 32% on O9 (mostly p), and 8% on the half of the atoms that is furthest from the defect.", "bonds_and_near_distances_that_change_most_Å_from_-1_to_-2": ["O3–O9 2.09 → 2.43", "O11–Hf2 2.108 → 2.246", "O9–Hf3 2.179 → 2.067", "O3–Sr1 2.368 → 2.266", "Hf1–O10 2.076 → 2.169", "Hf2–O3 2.027 → 1.937", "Hf1–O3 2.098 → 2.022"], "columns": "atom | place at x = 0, in Å from the defect's middle | move to x = 1, in Å | moments at x = 0 and 1, in μB | Bader charges likewise", "nearest_atoms": ["Sr1 | 0.00 0.00 0.00 | 0.08 0.04 0.00 | 0.03 0.00 | 1.60 1.58", "O1 | -1.12 1.83 0.73 | 0.01 0.01 0.01 | 0.00 0.00 | -1.34 -1.34", "O2 | 0.86 -1.51 1.54 | 0.01 0.00 0.01 | 0.00 0.00 | -1.40 -1.40", "O3 | -2.14 -0.95 -0.39 | 0.25 -0.06 -0.01 | 0.53 0.00 | -1.02 -1.35", "O4 | -0.71 0.78 -2.15 | 0.00 0.02 0.01 | 0.00 0.00 | -1.35 -1.35", "O5 | 1.31 -1.57 -1.29 | 0.02 -0.01 -0.01 | 0.00 0.00 | -1.40 -1.39", "O6 | 1.76 1.31 -1.12 | 0.04 0.03 -0.02 | 0.01 0.00 | -1.40 -1.41", "O7 | 1.29 1.24 1.71 | 0.03 0.02 0.02 | 0.00 0.00 | -1.40 -1.41", "Hf1 | -2.38 -0.25 -2.35 | 0.01 -0.07 0.12 | 0.00 0.00 | 2.74 2.75", "Hf2 | -2.87 -2.61 0.51 | 0.02 0.12 -0.10 | 0.00 0.00 | 2.76 2.74", "O10 | -3.06 1.19 -3.68 | 0.00 -0.02 0.04 | 0.00 0.00 | -1.41 -1.41", "O11 | -3.92 -4.06 1.63 | 0.00 0.00 -0.02 | 0.00 0.00 | -1.41 -1.42", "Hf3 | -4.60 -2.94 -2.66 | -0.01 0.03 0.02 | 0.02 0.00 | 2.76 2.76"]}, "curves_in_HSE06": {"columns": "x | Q in u½Å | the cell's energy in eV above its own minimum, of Sr_Hf(-1) | of Sr_Hf(-2). Brackets mark a point that the curve leaves out, as one charge's electrons are changing their state there or before it, and a dash one that wasn't obtained.", "points": ["-1.33 | -4.83 | 2.616 | (7.979)", "-1.00 | -3.64 | 1.418 | 5.884", "-0.68 | -2.46 | 0.618 | 4.048", "-0.35 | -1.28 | 0.159 | 2.564", "0.00 | 0.00 | 0.000 | 1.363", "0.25 | 0.91 | 0.071 | 0.753", "0.50 | 1.81 | 0.271 | 0.329", "0.75 | 2.72 | 0.569 | 0.081", "1.00 | 3.63 | (0.759) | 0.000", "1.33 | 4.81 | (0.898) | 0.135", "1.69 | 6.13 | (1.349) | 0.596", "2.06 | 7.48 | (2.135) | 1.398", "2.45 | 8.89 | (3.315) | 2.600"]}, "host_crystal": {"primitive_cell_Å": ["5.1136 0.0000 -0.0068", "0.0000 5.1816 0.0000", "-0.8647 0.0000 5.2237"], "supercell_matrix": [[-1, 2, -1], [1, 2, 1], [2, -1, -1]], "nearest_image_Å": 12.4, "means_over_directions_in_r²SCAN": {"optical_permittivity": 4.55, "static_permittivity": 17.6, "mean_longitudinal_optical_phonon_meV": 83}, "masses_of_one_band_and_valley_in_HSE06": {"electron": {"density_of_states": 1.6, "harmonic_mean": 1.3}, "hole": {"density_of_states": 3.1, "harmonic_mean": 2.7}}}, "notes_on_the_results": {"notes_with_values_in_HSE06_unless_they_name_another_method": ["Sr_Hf(-1) is never the lowest charge (a negative U), by at least 0.12 eV: 0 and -2 are equal at 1.23 eV from the valence band's edge."]}, "run_times": ["HSE06 relaxation and search for lower electronic states in our DFT code, 3 runs (144 atoms): 27 to 36 s each on one H200.", "HSE06 in our DFT code: both charges' relaxations, the points of both curves, and the searches for lower electronic states (144 atoms): 224 s on one H200.", "HSE06 relaxation of the perfect supercell, and band edges in the primitive cell, in our DFT code (144 atoms): 19 s on one H200.", "HSE06 electron–phonon couplings with the band edges in our DFT code (144 atoms): 139 s on one H200.", "DD-r²SCAN in our DFT code: both charges' relaxations, the points of both curves, and the searches for lower electronic states (144 atoms): 309 s on one H200.", "DD-r²SCAN relaxation of the perfect supercell, and band edges in the primitive cell, in our DFT code (144 atoms): 17 s on one H200.", "HISS in our DFT code: both charges' relaxations, the points of both curves, and the searches for lower electronic states (144 atoms): 258 s on one H200.", "HISS relaxation of the perfect supercell, and band edges in the primitive cell, in our DFT code (144 atoms): 49 s on one H200.", "r²SCAN in our DFT code: both charges' relaxations, the points of both curves, and the searches for lower electronic states (144 atoms): 686 s on 32 vCPUs (AMD EPYC).", "r²SCAN relaxation of the perfect supercell, and band edges in the primitive cell, in our DFT code (144 atoms): 20 s on 32 vCPUs (AMD EPYC)."]}